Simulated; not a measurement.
{"formula": "SrCaAg2Sb2", "space_group": "P-3m1", "property": "electric field gradients and quadrupole couplings", "method": {"name": "r²SCAN+rVV10", "program": "dft", "known_error": "In our tests on 74 crystals, 83 quadrupole couplings of various elements lay typically 10% from the measured ones, and within 25% four times in five, though small ones can be far off."}, "notes": ["The gradients are for atoms at rest. Vzz is the tensor's principal value of largest size. A coupling is the size of eQVzz/h, for the isotope's tabulated quadrupole moment Q (Stone, IAEA, INDC(NDS)-0833, 2021).", "Spin–orbit coupling is left out, which can move the gradients at and beside Sb. In our tests it moved some heavy elements' by next to nothing, and Bi's in Bi₂Se₃ by over half."], "caution": "The crystal's structure or ground state is in some doubt; see the notes after the results.", "values": {"sites": {"Sr": {"Vzz_1e21_V_per_m2": 0.35, "asymmetry": 0.0, "isotope": "87Sr", "quadrupole_coupling_size_MHz": 2.61, "highest_NQR_line_MHz": 0.434}, "Ca": {"Vzz_1e21_V_per_m2": 0.22, "asymmetry": 0.0, "isotope": "43Ca", "quadrupole_coupling_size_MHz": 0.218, "highest_NQR_line_MHz": 0.047}, "Ag": {"Vzz_1e21_V_per_m2": 14.4, "asymmetry": 0.0}, "Sb": {"Vzz_1e21_V_per_m2": -12.2, "asymmetry": 0.0, "Vzz_axis": "along c", "isotope": "121Sb", "quadrupole_coupling_size_MHz": 160, "highest_NQR_line_MHz": 48.0}}}, "structure": {"cell": {"a": 4.729, "c": 8.226}, "sites": [["Sr", "1a", 0, 0, 0], ["Ca", "1b", 0, 0, 0.5], ["Ag", "2d", "1/3", "2/3", 0.2777], ["Sb", "2d", "1/3", "2/3", 0.7419]], "relaxed_in": "r²SCAN+rVV10", "starting_structure": "a calculated one from the Alexandria database"}, "ground_state": {"method": "r²SCAN+rVV10", "program": "dft", "energy_above_hull_meV_per_atom": 10, "magnetic_order": "none"}, "notes_on_the_results": {"notes": ["By Löwdin's projections, Sb's p orbital along the axis of Vzz holds 1.49 electrons, and the two across it 1.35 each on average. These counts move charge from anions to cations, so they compare only between sites with like neighbours, and to about 0.03 electron. In our tests an imbalance of under 0.2 electron followed the gradient poorly.", "The remaining notes are on the crystal's structure and ground state.", "In r²SCAN+rVV10, a gap as narrow as this crystal's is often half the real one, or less."]}, "run_times": {"this_property": ["r²SCAN+rVV10 single point with electric field gradients, 2 runs (6 atoms): 8 s (1,536 k-points) and 16 s (2,890 k-points) on 16 vCPUs (AMD EPYC).", "r²SCAN+rVV10 single point (6 atoms, 648 k-points): 17 s on 4 vCPUs (AMD EPYC).", "Together these used 7.5 vCPU-minutes."]}}